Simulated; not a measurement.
{"formula": "HgSe", "space_group": "F-43m", "property": "the optical frequencies, with the atoms that move in each", "method": {"name": "lattice dynamics at Γ, starting from the crystal as relaxed in vdW-DF3-opt2", "program": "VASP 6.6.1", "run_in": "vdW-DF3-opt2", "as_run": ["VASP calculated the vibrations at Γ from displacements in vdW-DF3-opt2, for the relaxed crystal."], "in_general": "The harmonic frequencies at the zone centre of the primitive cell are calculated in the ground state's own method and magnetic order, for a metal or an insulator. They leave out the longitudinal shift, anharmonicity and the rest of the zone, so they can't show that a crystal is stable. Against 15 or more crystals' measurements, r²SCAN's and HSE06's highest frequency was typically 2 or 3% off, more if soft. Our DFT code gives the force constants, or VASP the forces on displaced atoms, from which our own scripts take them. The scripts impose the crystal's symmetry and the acoustic sum rule, and find the modes."}, "notes": ["VASP calculated the vibrations at Γ from displacements in vdW-DF3-opt2, for the relaxed crystal."], "structure": {"cell": {"a": 6.199}, "sites": [["Hg", "4a", 0, 0, 0], ["Se", "4c", 0.25, 0.25, 0.25]], "relaxed_in": "vdW-DF3-opt2", "starting_structure": "a measured one from the Crystallography Open Database"}, "values": {"lowest_optical_vibration_at_Γ_in_cm⁻¹": 119, "highest_vibration_at_Γ_without_the_longitudinal_shift_in_cm⁻¹": 119}, "notes_on_the_results": {"notes": ["Optical vibrations at Γ in cm⁻¹: 119 (×3). Its kinetic energy is 72% Se and 28% Hg.", "Each element's frequency in cm⁻¹, if one of its atoms moved in every primitive cell, all in step, with the other atoms held, as a root mean square over sites and directions: Hg 63 and Se 101. The root mean square of all the frequencies at Γ, with the three acoustic ones as zero, is 84 cm⁻¹."]}, "run_times": {"this_calculation": ["VASP, vdW-DF3-opt2 forces in one displaced cell for Γ phonons, 2 runs (2 atoms, 15×15×15 k-mesh): 2.5 to 2.8 min each on 16 vCPUs."]}}